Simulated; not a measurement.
{"formula": "Fe3SnN", "space_group": "Pm-3m", "property": "relaxed structure and formation energy", "method": {"name": "r²SCAN", "program": "dft", "known_error": "On magnetic metals in our tests, it missed measured formation enthalpies by 0.08 eV per atom and volumes by 2% on average. Its competing phases and elements may have used any of our builds. Put on one zero, their energies agreed within 0.13 meV per atom in nine of ten, but about one magnetic run in fifty ended in another state."}, "notes": ["A learned potential took the relaxation's first steps, and DFT finished it. No distortion of lower symmetry was looked for, except any that an order of spins or orbitals brings, so the crystal may be unstable against one.", "The values with spin–orbit coupling rest on a further run, with no atom moved and the spins started along c. All the others leave it out.", "The hull is built from a list of measured and predicted phases of these elements, in the same method. Most of those were relaxed by a learned potential and then loosely by DFT, which in a few left the potential's cell as it was.", "In our tests the cohesive energies of 22 transition metals missed by 0.4 eV per atom on average, and a compound carries its elements' errors in proportion.", "The states at the Fermi level are averaged over about 0.1 eV.", "Our list of phases has no other structure of this formula, so none was compared.", "r²SCAN can give a metal moments that are too large, or that the real one lacks, and can choose the wrong order."], "structure": {"cell": {"a": 3.914}, "sites": [["Fe", "3c", 0, 0.5, 0.5], ["Sn", "1a", 0, 0, 0], ["N", "1b", 0.5, 0.5, 0.5]], "relaxed_in": "r²SCAN", "before_relaxation": {"source": "a calculated one from the Open Quantum Materials Database", "space_group": "Pm-3m", "cell": {"a": 3.88}, "sites": [["Fe", "3c", 0, 0.5, 0.5], ["Sn", "1a", 0, 0, 0], ["N", "1b", 0.5, 0.5, 0.5]]}}, "values": {"formation_energy_eV_per_atom": 0.079, "energy_above_hull_meV_per_atom": 152, "cohesive_energy_eV_per_atom": 4.33, "band_gap_eV": 0.0, "states_at_fermi_level_per_eV_per_atom": 0.58, "unenhanced_sommerfeld_coefficient_mJ_per_K2_per_mol_of_atoms": 1.36, "density_g_per_cm3": 8.32, "volume_Å3_per_atom": 11.99, "magnetic_order": "ferromagnetic", "kind_of_order_is_decided_in_this_method": true, "net_moment_μB_per_formula_unit": 6.53, "formation_energy_with_spin_orbit_eV_per_atom": 0.079, "band_gap_with_spin_orbit_eV": 0.0, "states_at_fermi_level_with_spin_orbit_per_eV_per_atom": 0.59, "dimensions_of_bonding": 3, "is_polar": false, "nearest_neighbours_Å": {"Fe–N": 1.96, "Fe–Sn": 2.77}, "neighbours": {"Fe": "2 N at 1.96 Å (180° apart), 8 Fe at 2.77 Å and 4 Sn at 2.77 Å", "Sn": "12 Fe at 2.77 Å [cuboctahedron]", "N": "6 Fe at 1.96 Å [NFe₆ octahedron]"}, "shortest_distances_of_other_pairs_Å": {"Sn–Sn": 3.91}, "lowest_mixture_of_other_formulas": [{"formula": "Fe8N", "space_group": "I4/mmm", "share_of_atoms": 0.514, "formation_energy_eV_per_atom": -0.06, "structure_is_from": "the Materials Project"}, {"formula": "FeN", "space_group": "F-43m", "share_of_atoms": 0.286, "formation_energy_eV_per_atom": -0.15, "structure_is_from": "the Materials Project"}, {"formula": "Sn", "share_of_atoms": 0.2}], "energy_above_that_mixture_meV_per_atom": 152}, "notes_on_the_results": {"notes": ["The formation energy is relative to ferromagnetic bcc Fe, grey Sn and N₂ molecules."]}, "run_times": {"relaxation_and_ground_state": ["The learned potential PET-OMat, first guess at the structure, which DFT may not use (5 atoms): 10 s on 4 vCPUs (AMD EPYC).", "r²SCAN single point, 19 runs: from 6 s (5 atoms, 256 k-points, spin-polarised) to 21 s (10 atoms, 7×7×7 k-mesh, spin-polarised, light settings) on 4 vCPUs (AMD EPYC), summing to 3.8 min.", "r²SCAN single point, 3 runs (spin-polarised): from 9 s (20 atoms, 256 k-points, light settings) to 15 s (10 atoms, 1,024 k-points) on 16 vCPUs (AMD EPYC), summing to 35 s.", "r²SCAN relaxation, 2 runs (5 atoms, 686 k-points, spin-polarised): 12 s (8 steps) and 21 s (5 steps) on 4 vCPUs (AMD EPYC).", "r²SCAN relaxation, 4 runs (10 atoms, spin-polarised): from 8 s (7×7×7 k-mesh, 6 steps) to 30 s (1,024 k-points, 7 steps) on 16 vCPUs (AMD EPYC), summing to 69 s.", "r²SCAN relaxation (10 atoms, 294 k-points, spin-polarised, 8 steps): 74 s on 16 vCPUs (AMD EPYC).", "r²SCAN single point with band energies (5 atoms, 2,048 k-points, bands at 140 k-points, spin-polarised): 15 s on 4 vCPUs (AMD EPYC).", "r²SCAN single point with density of states (5 atoms, 500 k-points, 4,000-point k-mesh for the density of states, spin-polarised): 12 s on 4 vCPUs (AMD EPYC).", "r²SCAN+SOC single point with density of states (5 atoms, 500 k-points, 4,000-point k-mesh for the density of states): 20 s on 16 vCPUs (AMD EPYC).", "Together these used 72 vCPU-minutes."]}}